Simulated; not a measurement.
{"formula": "TaFe2Ru", "space_group": "P4mm", "property": "magnetic ground state among collinear orders", "method": {"name": "r²SCAN", "program": "dft", "known_error": "On metals of V to Ni other than oxides and halides in our tests, it told rightly whether a magnet has a net moment or is an antiferromagnet in 82 of 96, made strong magnets' net moments 14% too large on average, and gave moments to 13 of 22 that have no magnetic order. Its competing phases and elements may have used any of our builds. Put on one zero, their energies agreed within 0.13 meV per atom in nine of ten, but about one magnetic run in fifty ended in another state."}, "notes": ["The moments are spins alone, and a site's is that within a sphere whose radius is about 0.4 of its atom's shortest bond.", "A label such as Fe1 counts that element's sites, in the structure's order.", "The values with spin–orbit coupling rest on a further run, with no atom moved and the spins started along c. All the others leave it out.", "The polarisation is averaged over about 0.1 eV.", "Moments that are too large can reverse the polarisation's sign, as they do in iron.", "r²SCAN puts the magnetic metals Cr, Fe and Co too low in energy beside many of their compounds, so one that has been made can seem unstable, most of all where that element is among its competing phases.", "In our tests r²SCAN made most magnetic metals' net moments too large, a few by over half. A weak moment can be several times too large, and even a large one may not be real."], "caution": "Some of these results are doubtful; see the notes after them.", "values": {"magnetic_order": "ferromagnetic", "kind_of_order_is_decided_in_this_method": true, "net_moment_μB_per_formula_unit": 4.95, "magnetisation_T": 1.04, "site_moments_μB": {"Ta": -0.29, "Fe1": 3.17, "Fe2": 2.1, "Ru": 0.4}, "spin_polarisation_at_fermi_level_percent": 0, "with_spin_orbit": {"sizes_of_spin_moments_μB": {"Ta": 0.28, "Fe": {"from": 2.1, "to": 3.16}, "Ru": 0.4}, "net_spin_moment_μB_per_formula_unit": 4.96}, "without_it_on_the_same_k_points": {"sizes_of_spin_moments_μB": {"Ta": 0.29, "Fe": {"from": 2.1, "to": 3.17}, "Ru": 0.4}, "net_spin_moment_μB_per_formula_unit": 4.95}, "list_of_orders": [{"order": "parallel spins", "energy_meV_per_magnetic_atom": 0}, {"order": "spins opposed in none of the Fe1–Fe2 pairs at 2.53 Å, none of the Fe1–Fe1 pairs at 3.06 Å and all of the Fe1–Fe2 pairs at 5.06 Å", "energy_meV_per_magnetic_atom": 7.2}, {"order": "spins opposed in 1/4 of the Fe1–Fe2 pairs at 2.53 Å, half of the Fe1–Fe1 pairs at 3.06 Å and 1/4 of the Fe1–Fe2 pairs at 5.06 Å", "energy_meV_per_magnetic_atom": 209}, {"order": "spins opposed in all of the Fe1–Fe2 pairs at 2.53 Å, none of the Fe1–Fe1 pairs at 3.06 Å and none of the Fe1–Fe2 pairs at 5.06 Å", "energy_meV_per_magnetic_atom": 432}]}, "structure": {"cell": {"a": 3.064, "c": 5.886}, "sites": [["Ta", "1a", 0, 0, 0], ["Fe", "1a", 0, 0, 0.4804], ["Fe", "1b", 0.5, 0.5, 0.257], ["Ru", "1b", 0.5, 0.5, 0.7399]], "relaxed_in": "r²SCAN", "starting_structure": "a calculated one from the Alexandria database"}, "ground_state": {"method": "r²SCAN", "program": "dft", "energy_above_hull_meV_per_atom": 52}, "notes_on_the_results": {"notes": ["By their coarse meshes of k-points, the list's energies can be several meV off.", "The opposed moments on Ta are too small to count in the order's name, and over 0.5 μB they would make it ferrimagnetic.", "This is the lowest state found from 18 collinear starts. The list's distances and energies, per Fe, are from rougher runs with fewer k-points, on the structure relaxed from parallel spins. With the two compared states relaxed and with the full k-points, the best other state lies 7.6 meV per Fe higher. The list leaves out further states, from +301 up."]}}